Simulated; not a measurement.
{"formula": "ScP5", "space_group": "P2_1/m", "property": "lattice thermal conductivity", "of": {"temperature_K": 300}, "method": {"name": "the phonons' Boltzmann equation with three-phonon, four-phonon and isotope scattering, and wave-like tunnelling between branches, on forces from r²SCAN", "program": "The DFT code, phono3py 4.13 and FourPhonon 1.3, with our own scripts for the force constants", "known_error": "In our test of r²SCAN near 300 K on 44 crystals that are bonded in three dimensions, it lay typically 13% above single crystals' measured values and 50% above polycrystals', and one in ten was off by a factor of 2."}, "notes": ["The conductivity is a mean over directions, for the perfect lattice as it is at 0 K, whether or not that survives to this temperature.", "The force constants were fitted to the forces in 118 randomly displaced supercells, with Born charges found by perturbation theory with r²SCAN.", "The strongest bonds set the cubic forces' share, which says little of a loosely held atom.", "The carriers' medians are weighted by the heat that each mode carries, and that of the free path needn't be the product of the other two. These medians follow whichever modes still carry the heat, so more scattering can raise them.", "Branches are counted from the lowest at each wavevector.", "The phonons' mesh has 847 wavevectors, and a listed mode's share of the heat is that of all its equivalent wavevectors together. The modes nearest Γ also stand for the longer waves that the mesh misses, so their shares, and those of the lowest frequencies, depend on the mesh.", "Tunnelling between branches is in the conductivity, and is left out of the shares of the heat and of the medians.", "The grains' walls are taken to scatter every phonon. The values by axis within one grain include tunnelling.", "An element's sites are numbered in the order in which the structure lists them.", "Wavevectors q are in the reciprocal axes of the conventional cell."], "caution": "The crystal's structure or ground state is in some doubt; see the notes after the results.", "values": {"conductivity_W_per_m_K": 10, "conductivity_by_axis_W_per_m_K": {"a": 8.2, "b": 11, "c": 11}, "principal_conductivities_W_per_m_K": [7.8, 11, 11], "isotopically_pure_conductivity_W_per_m_K": 10, "conductivity_in_100_nm_grains_W_per_m_K": 6.6, "conductivity_by_axis_within_one_100_nm_grain_W_per_m_K": {"a": 5.0, "b": 7.5, "c": 7.3}, "frequency_below_which_heat_is_carried_in_100_nm_grains_cm-1": {"50%": 108, "90%": 206}, "percent_of_heat_by_the_lowest_three_branches_in_100_nm_grains": 57, "lattice_thermal_diffusivity_mm2_per_s": 5.4, "isochoric_heat_capacity_MJ_per_m3_K": 1.86, "heat_carriers": {"median_free_path_nm": 39, "median_speed_km_per_s": 3.6, "median_lifetime_ps": 11, "percent_of_heat_capacity_that_carries_half_the_heat": 2.0}, "frequency_below_which_heat_is_carried_cm-1": {"50%": 91, "90%": 185}, "percent_of_heat_by_frequency_cm-1": {"0 to 25": 4, "25 to 50": 17, "50 to 75": 17, "75 to 100": 18, "100 to 125": 18, "125 to 150": 9, "150 to 175": 5, "175 to 200": 4, "200 to 225": 3, "over 225": 5}, "percent_of_heat_by_branch": {"1": 22, "2": 24, "3": 22, "4": 6, "5": 6, "6": 2, "7 to 36": 17}, "modes_that_carry_the_most_heat": [{"branch": 3, "at": "q = (0, 1/7, 0)", "equivalent_wavevectors": 2, "frequency_cm-1": 40, "speed_km_per_s": 7.6, "lifetime_ps": 57, "percent_of_heat": 2.3}, {"branch": 2, "at": "q = (1/11, 1/7, 0)", "equivalent_wavevectors": 4, "frequency_cm-1": 37, "speed_km_per_s": 4.4, "lifetime_ps": 72, "percent_of_heat": 2.0}, {"branch": 3, "at": "q = (1/11, 0, 0)", "equivalent_wavevectors": 2, "frequency_cm-1": 42, "speed_km_per_s": 6.4, "lifetime_ps": 51, "percent_of_heat": 1.9}, {"branch": 2, "at": "q = (1/11, 0, −1/11)", "equivalent_wavevectors": 2, "frequency_cm-1": 34, "speed_km_per_s": 4.3, "lifetime_ps": 98, "percent_of_heat": 1.5}, {"branch": 3, "at": "q = (0, 1/7, 1/11)", "equivalent_wavevectors": 4, "frequency_cm-1": 55, "speed_km_per_s": 6.8, "lifetime_ps": 22, "percent_of_heat": 1.4}, {"branch": 1, "at": "q = (1/11, 1/7, −1/11)", "equivalent_wavevectors": 4, "frequency_cm-1": 40, "speed_km_per_s": 4.1, "lifetime_ps": 58, "percent_of_heat": 1.3}, {"branch": 3, "at": "q = (0, 0, 1/11)", "equivalent_wavevectors": 2, "frequency_cm-1": 44, "speed_km_per_s": 7.2, "lifetime_ps": 29, "percent_of_heat": 1.2}, {"branch": 1, "at": "q = (0, 1/7, 0)", "equivalent_wavevectors": 2, "frequency_cm-1": 20, "speed_km_per_s": 3.9, "lifetime_ps": 100, "percent_of_heat": 1.1}], "heat_capacity_weighted_anharmonic_linewidth_percent_of_frequency": 0.77, "cubic_forces_at_classical_thermal_displacements_percent_of_harmonic": 16, "four_phonon_percent_of_heat_carrying_phonons_scattering": 5, "tunnelling_percent_of_conductivity": 1}, "structure": {"cell": {"a": 4.824, "b": 9.172, "c": 5.213, "beta": 103.18}, "sites": [["Sc", "2e", -0.0054, 0.25, 0.3465], ["P", "2e", 0.2624, 0.25, 0.8835], ["P", "4f", 0.2778, 0.5273, 0.4045], ["P", "4f", 0.3825, 0.5949, 0.04]], "relaxed_in": "r²SCAN", "starting_structure": "a calculated one, made by putting other elements into a structure from the Materials Project or the Crystallography Open Database and relaxing it with the learned potential PET-OMat"}, "ground_state": {"method": "r²SCAN", "program": "dft", "energy_above_hull_meV_per_atom": 44, "magnetic_order": "none"}, "notes_on_the_results": {"notes": ["The direction of the lowest principal value lies 7° from the normal to b and c.", "The conductivity would be 5% higher without four-phonon scattering, and unchanged in the relaxation-time approximation.", "Our own correction for the longest sound waves, which phono3py's mesh samples poorly, gives 9% of the conductivity.", "By the fitted force constants, the lowest optical mode at Γ is 119 cm⁻¹, moving the atoms mostly along c, with 100% of its kinetic energy on P (53% on P2 and 46% on P3); and the lowest mode of the waves that double the cell, at q = (0, 1/2, 0), is 69 cm⁻¹, with 79% of its kinetic energy on P (31% on P2 and 30% on P3) and 21% on Sc. A mode can be low because its atoms are heavy, so these shares needn't show which atom is held most loosely.", "A separate calculation of its harmonic spectrum, by frozen waves, found no imaginary mode at its own wavevectors.", "The remaining notes are on the crystal's structure and ground state.", "In r²SCAN, a gap as narrow as this crystal's is often half the real one, or less."]}, "run_times": {"this_property": ["Drawing of randomly displaced supercells: 1 s on 4 vCPUs (Intel Xeon).", "r²SCAN single point, 122 runs: from 7 s (48 atoms, 8 k-points) to 22 s (60 atoms, 18 k-points) on 16 vCPUs (AMD EPYC), summing to 20 min.", "r²SCAN DFPT permittivity and Born charges with their ground state (12 atoms, 100 k-points, further k-points of its own for the field's response): 70 s on 16 vCPUs (AMD EPYC).", "phono3py and FourPhonon, phonon Boltzmann transport with three-phonon scattering and randomly sampled four-phonon processes, after a fit of force constants to given forces (12 atoms, 847 three-phonon q-points): 5.8 min on 16 vCPUs (AMD EPYC).", "Together these used 7.2 vCPU-hours."]}}